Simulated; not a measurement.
{"formula": "YCr2Al20", "space_group": "Fd-3m", "property": "magnetic ground state among collinear orders", "method": {"name": "r²SCAN", "program": "dft", "known_error": "On metals of V to Ni other than oxides and halides in our tests, it told rightly whether a magnet has a net moment or is an antiferromagnet in 82 of 96, made strong magnets' net moments 14% too large on average, and gave moments to 13 of 22 that have no magnetic order. Its competing phases and elements may have used one too. Put on one zero, their energies agreed within 0.13 meV per atom in nine of ten, but about one magnetic run in fifty ended in another state."}, "notes": ["The moments are spins alone, and a site's is that within a sphere whose radius is about 0.4 of its atom's shortest bond.", "A label such as Al2 counts that element's sites, in the structure's order.", "The polarisation is averaged over about 0.1 eV.", "Moments that are too large can reverse the polarisation's sign, as they do in iron.", "r²SCAN puts the magnetic metals Cr, Fe and Co too low in energy beside many of their compounds, so one that has been made can seem unstable, most of all where that element is among its competing phases.", "In our tests r²SCAN made most magnetic metals' net moments too large, a few by over half. A weak moment can be several times too large, and even a large one may not be real."], "caution": "Some of these results are doubtful; see the notes after them.", "structure": {"origin_choice": 2, "cell": {"a": 14.351}, "sites": [["Y", "8a", 0.125, 0.125, 0.125], ["Cr", "16d", 0.5, 0.5, 0.5], ["Al", "16c", 0, 0, 0], ["Al", "48f", 0.4885, 0.125, 0.125], ["Al", "96g", 0.0584, 0.0584, 0.3264]], "relaxed_in": "r²SCAN", "starting_structure": "a calculated one from the Materials Project"}, "values": {"magnetic_order": "ferromagnetic", "kind_of_order_is_decided_in_this_method": true, "net_moment_μB_per_formula_unit": 3.19, "magnetisation_T": 0.1, "site_moments_μB": {"Y": 0.04, "Cr": 1.74, "Al2": -0.03}, "spin_polarisation_at_fermi_level_percent": 2, "list_of_orders": [{"order": "parallel spins", "energy_meV_per_magnetic_atom": 0}, {"order": "spins opposed in 1/4 of the Cr–Cr pairs at 5.07 Å", "energy_meV_per_magnetic_atom": 44}, {"order": "spins opposed in 1/3 of the Cr–Cr pairs at 5.07 Å", "energy_meV_per_magnetic_atom": 51}, {"order": "spins opposed in 2/3 of the Cr–Cr pairs at 5.07 Å", "energy_meV_per_magnetic_atom": 95}]}, "ground_state": {"method": "r²SCAN", "program": "dft", "energy_above_hull_meV_per_atom": 10}, "notes_on_the_results": {"notes": ["By their coarse meshes of k-points, the list's energies can be several meV off.", "This is the lowest state found from eight collinear starts. The list's distances and energies, per Cr, are from rougher runs with fewer k-points, on the structure relaxed from parallel spins. With the two compared states relaxed and with the full k-points, the best other state lies 44 meV per Cr higher. The list leaves out the state without moments, which lies at +173."]}}